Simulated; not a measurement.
{"formula": "Ba2PbAmO6", "space_group": "P-1", "property": "magnetic ordering temperature, exchange couplings and magnons", "method": {"name": "r²SCAN linear response, with a classical Monte Carlo", "program": "The DFT code and UppASD 6.0.2", "known_error": "Our tests had too few crystals with such spins to give its error."}, "notes": ["The spins are turned slightly, with all the electrons free to relax, and the energy is mapped on E = −Σ J e·e over pairs of unit vectors, so a positive J favours parallel spins.", "The response is on a k-mesh of 60 points, with 412 empty bands and a smearing of 0.05 eV.", "The Curie–Weiss temperature is much rougher than an ordering temperature, and can have the wrong sign where couplings compete.", "With the same couplings, quantum spins S would have mean-field and Curie–Weiss temperatures (S + 1)/S times as large as these classical ones.", "The remaining notes are on the crystal's structure and ground state.", "The crystal's structure is within 0.1 Å of space group I4/m.", "Nearly all the compounds of Am from which the hull is built are copies of like elements' compounds, so a missing competing phase is likelier than usual.", "A partly filled 5f shell has several states in r²SCAN, and a calculation can end in one that is up to 0.1 eV per atom above the lowest, with another gap and another ranking of the magnetic orders. An order of the 5f electrons can distort a crystal far more here than it really does: in our tests it strained a cubic one by 3.5%. In our tests against measurement, r²SCAN bound trivalent americium too weakly, by about 0.8 eV for each Am atom, and tetravalent by 0.4. So it can make americium divalent where it really isn't.", "r²SCAN puts the filled 5f levels of americium too high and the empty ones too low, so the real gap may be much wider than r²SCAN's, as it was by 1.5 to 2 eV in our tests of three dioxides.", "r²SCAN can choose the wrong magnetic order, or give one to a crystal that really has none."], "caution": "Some of these results are doubtful; see the notes after them.", "values": {"curie_temperature_K": null}, "structure": {"cell": {"a": 6.08, "b": 6.08, "c": 6.139, "alpha": 60.41, "beta": 60.37, "gamma": 89.99}, "sites": [["Ba", "2i", 0.2503, 0.7511, 0.4999], ["Pb", "1a", 0, 0, 0], ["Am", "1e", 0.5, 0.5, 0], ["O", "2i", 0.1999, 0.6962, 0.0096], ["O", "2i", 0.2486, 0.2381, 0.5108], ["O", "2i", 0.3, 0.2055, 0.9982]], "relaxed_in": "r²SCAN", "starting_structure": "a guess, made by putting other elements into another crystal's structure, with its cell estimated from like compounds, by learned potentials and a fit to DFT's volumes"}, "ground_state": {"method": "r²SCAN", "program": "dft", "energy_above_hull_meV_per_atom": 0, "magnetic_order": "ferromagnetic"}, "notes_on_the_results": {"notes": ["Because of the f moments of Am, none of the figures below is given as a value.", "In this calculation it is an insulator, with a gap of 0.39 eV. That is judged on a k-mesh, between whose points so narrow a gap may close. Its spins are Am 4.99 μB, with what they induce around them. Spin–orbit coupling is left out, and the functional describes the f moments of Am badly, so what follows may be far from the truth.", "The chief couplings in meV, each with the first atom's number of such neighbours: Am–Am +2.15 (4 at 6.08 Å), +6.77 (8 at 6.15 Å), −1.73 (2 at 8.78 Å).", "All of one atom's couplings add up to: Am +60.2 meV. The model fades them out between 7 and 14 Å, and each sum is of the faded ones, though the chief couplings are given whole.", "In the model this order is stable against every small turn, so no spiral, canting or other order lies lower.", "In a classical Monte Carlo (UppASD) it orders at 181 K, against 233 K in mean field. The Curie–Weiss temperature is +233 K for these classical spins.", "Magnons, by UppASD's linear spin-wave theory without anisotropy: their band is 43 meV wide, and the stiffness D of ħω = Dq² is 144 meV Å², the geometric mean of three principal values that run from 130 to 160. That is an exchange stiffness A of 1.8 pJ/m.", "In our tests this response put near neighbours' couplings up to about 4 meV too far in favour of the order that it started from. With couplings as weak as these, that can decide whether the order is stable, and raise its temperature and its magnons' energies and speeds.", "The remaining notes are on the crystal's structure and ground state.", "The crystal's relaxation began in space group R-3 with 10 atoms in the primitive cell, and didn't keep that symmetry.", "The ground state's moments on americium are the spins alone, without the orbital moments that spin–orbit coupling brings. The real moments on americium, and their order, may be quite different, or they may vanish."]}, "run_times": {"this_property": ["r²SCAN single point (40 atoms, 30 k-points, spin-polarised, light settings): 88 s on 16 vCPUs (Intel Xeon).", "r²SCAN single point with exchange couplings (40 atoms, 60 k-points, spin-polarised): 45 min on 32 vCPUs (Intel Xeon).", "UppASD, classical Heisenberg Monte Carlo temperature scan with the model's ground state and spin waves (4 spins and 156 couplings per cell, supercells of some thousands of spins): 26 s on 16 vCPUs (Intel Xeon).", "Together these used 25 vCPU-hours."]}}